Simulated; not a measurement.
{"material": "amorphous Ta₂O₅ on GaN", "family": "amorphous insulators on GaN and silicon carbide", "design": {"channel": "GaN", "host": "Ta", "guest": null, "share": 0.2, "nitrogen": 0}, "what": "one cell of amorphous Ta₂O₅", "formula": "Ta28O70", "method": "Quenched from the melt with the learned potential PET-MAD, which also gave the vibrations, and relaxed with its cell in r²SCAN (our DFT code). The gap with vibrations is from one snapshot, so its difference from the gap at rest is noisy. A gap is at Γ. It passes over one filled level for every 20 anions, and up to as many empty ones that are spread over fewer than ten atoms. The optical permittivity is from r²SCAN in VASP.", "check_against_measurements": {"summary": "Barriers for holes were compared with 18 photoemission values from three groups, mostly of simple oxides on GaN. A change of insulator within one group's values was 0.63 eV off, against 1.03 eV for predicting no change, but among the metal oxides alone it was hardly better than predicting no change. Barriers for electrons failed the same check (1.6 eV off, no better than no change), and oxynitrides, the interface's own dipole and the other properties are unchecked.", "properties": {"barrier for holes": {"bar": "missed, with an error in a change of 0.63 eV, where 0.5 was allowed and predicting no change gives 1.03", "least_change_taken_as_resolved": "0.65 eV"}}, "failed": {"barrier for electrons": "an error in a change of 1.63 eV, against a bar of 0.50 and 1.60 for predicting no change"}}, "caveats": ["The hybrid's gaps of these glasses can miss those of real films by about 2 eV either way. Silica's is 9.9 eV against a measured 8.9 (Afanas'ev and Stesmans, 2000), and MgO's barriers on GaN are 2.3 eV for holes and 0.1 for electrons, against a measured 1.2 and 2.8 (Supardan and colleagues, 2019)."], "caution": "Some of these results are doubtful; see the notes after them.", "quench_ps": 13.8, "partly_crystallised": false, "density_g_cm3": 6.823, "optical_permittivity_zz": 3.771, "gap_ev": {"r2scan": 3.91, "hse06": 4.969, "dielectric_dependent_pbe0": 5.877, "dielectric_dependent_pbe0_with_vibrations": 5.686}, "cations": {"Ta": {"anions_around": 5.75, "median_bond_angstrom": 1.949}}, "largest_force_left_ev_angstrom": 0.044, "structure_from_learned_potential": {"lattice_angstrom": [[11.591, 0.0, 0.0], [0.0, 11.591, 0.0], [0.0, 0.0, 11.591]], "sites_fractional": [["O", 0.4092, 0.3768, 0.8622], ["O", 0.7216, 0.3135, 0.448], ["O", 0.1759, 0.3343, 0.8687], ["O", 0.7817, 0.8541, 0.3988], ["Ta", 0.2772, 0.4476, 0.8126], ["O", 0.8948, 0.659, 0.7369], ["O", 0.5177, 0.2783, 0.0408], ["Ta", 0.929, 0.9046, 0.4319], ["Ta", 0.8437, 0.3626, 0.5497], ["O", 0.1108, 0.4362, 0.2191], ["O", 0.6685, 0.549, 0.3489], ["Ta", 0.4155, 0.1493, 0.6125], ["O", 0.7484, 0.0788, 0.7642], ["O", 0.5518, 0.8484, 0.8834], ["O", 0.6121, 0.6348, 0.8288], ["Ta", 0.6286, 0.1986, 0.3779], ["O", 0.9736, 0.7405, 0.4351], ["O", 0.9916, 0.9516, 0.1493], ["Ta", 0.049, 0.3246, 0.314], ["O", 0.1244, 0.7013, 0.2504], ["O", 0.8777, 0.0868, 0.0282], ["O", 0.352, 0.2665, 0.5049], ["Ta", 0.379, 0.9292, 0.3221], ["O", 0.1328, 0.8487, 0.5557], ["Ta", 0.2101, 0.7142, 0.9212], ["Ta", 0.4646, 0.2137, 0.8983], ["O", 0.3446, 0.6035, 0.8646], ["O", 0.7312, 0.1902, 0.2365], ["Ta", 0.9976, 0.9864, 0.9784], ["O", 0.5307, 0.6602, 0.0585], ["O", 0.9407, 0.3841, 0.4225], ["O", 0.859, 0.218, 0.6148], ["O", 0.177, 0.3594, 0.4328], ["Ta", 0.4369, 0.7407, 0.5235], ["Ta", 0.1782, 0.169, 0.825], ["Ta", 0.6145, 0.978, 0.7948], ["O", 0.1086, 0.0934, 0.9718], ["O", 0.5514, 0.4653, 0.184], ["Ta", 0.4862, 0.703, 0.9175], ["O", 0.346, 0.0764, 0.3678], ["O", 0.3238, 0.1503, 0.9225], ["O", 0.0218, 0.1693, 0.7623], ["Ta", 0.857, 0.1021, 0.1943], ["Ta", 0.7536, 0.7207, 0.8062], ["Ta", 0.236, 0.8968, 0.6683], ["O", 0.3417, 0.7951, 0.9561], ["O", 0.1044, 0.8352, 0.009], ["O", 0.5662, 0.0844, 0.9109], ["O", 0.2744, 0.2011, 0.7033], ["O", 0.1024, 0.6229, 0.5694], ["O", 0.3737, 0.6453, 0.2127], ["O", 0.3785, 0.8105, 0.6616], ["O", 0.5024, 0.9444, 0.2221], ["O", 0.9221, 0.977, 0.5798], ["O", 0.501, 0.254, 0.2978], ["Ta", 0.8983, 0.0765, 0.7078], ["Ta", 0.2388, 0.5533, 0.1985], ["O", 0.7375, 0.4849, 0.5896], ["O", 0.9086, 0.0401, 0.3419], ["Ta", 0.4388, 0.3466, 0.1628], ["O", 0.9421, 0.9635, 0.8268], ["O", 0.3472, 0.4116, 0.3207], ["O", 0.5803, 0.6791, 0.5809], ["O", 0.9609, 0.4384, 0.6576], ["O", 0.3253, 0.4495, 0.1009], ["O", 0.3357, 0.6153, 0.5528], ["O", 0.8015, 0.7633, 0.9419], ["O", 0.3153, 0.0176, 0.5857], ["O", 0.2161, 0.5747, 0.3826], ["O", 0.482, 0.4444, 0.5124], ["O", 0.4833, 0.6343, 0.3929], ["O", 0.3142, 0.2353, 0.1878], ["O", 0.1369, 0.1831, 0.3286], ["O", 0.9537, 0.2392, 0.2126], ["O", 0.546, 0.1685, 0.5161], ["O", 0.1302, 0.5603, 0.8273], ["Ta", 0.5398, 0.6186, 0.236], ["Ta", 0.12, 0.8519, 0.1846], ["O", 0.1877, 0.0036, 0.7776], ["O", 0.4952, 0.222, 0.7364], ["O", 0.5006, 0.8664, 0.4258], ["O", 0.7511, 0.9638, 0.182], ["Ta", 0.2903, 0.2365, 0.3492], ["O", 0.7192, 0.8565, 0.7292], ["Ta", 0.0276, 0.5761, 0.6995], ["Ta", 0.6109, 0.5393, 0.4949], ["O", 0.267, 0.4359, 0.6536], ["Ta", 0.311, 0.4612, 0.487], ["O", 0.083, 0.8918, 0.3434], ["O", 0.183, 0.6197, 0.0569], ["O", 0.1674, 0.7754, 0.7774], ["O", 0.5137, 0.0081, 0.6821], ["Ta", 0.6563, 0.9023, 0.2905], ["O", 0.6553, 0.0397, 0.3829], ["O", 0.2684, 0.9082, 0.1953], ["O", 0.2971, 0.8019, 0.4113], ["Ta", 0.1372, 0.7235, 0.4318], ["O", 0.6378, 0.7475, 0.2368]]}, "structure_after_r2scan": {"lattice_angstrom": [[11.279, -0.335, -0.366], [-0.335, 11.787, -0.046], [-0.366, -0.046, 11.347]], "sites_fractional": [["O", 0.4308, 0.3858, 0.8515], ["O", 0.6933, 0.2905, 0.4521], ["O", 0.1977, 0.3173, 0.8704], ["O", 0.8009, 0.854, 0.4354], ["Ta", 0.2848, 0.4442, 0.8141], ["O", 0.8944, 0.6741, 0.7342], ["O", 0.524, 0.2895, 0.0417], ["Ta", 0.9625, 0.9027, 0.4301], ["Ta", 0.833, 0.363, 0.541], ["O", 0.0867, 0.4392, 0.1995], ["O", 0.6689, 0.5621, 0.3692], ["Ta", 0.3957, 0.1532, 0.6032], ["O", 0.743, 0.0843, 0.7325], ["O", 0.5672, 0.8677, 0.9012], ["O", 0.6437, 0.6616, 0.8576], ["Ta", 0.613, 0.1682, 0.3673], ["O", 0.9728, 0.7346, 0.3915], ["O", 0.0271, 0.9478, 0.1429], ["Ta", 0.0193, 0.332, 0.2959], ["O", 0.1399, 0.7015, 0.2322], ["O", 0.8647, 0.0474, 0.0302], ["O", 0.3426, 0.2667, 0.4933], ["Ta", 0.3832, 0.9609, 0.3826], ["O", 0.1013, 0.8441, 0.5481], ["Ta", 0.2151, 0.705, 0.9152], ["Ta", 0.4872, 0.2298, 0.8864], ["O", 0.3591, 0.6059, 0.8656], ["O", 0.7008, 0.1615, 0.2301], ["Ta", 0.9828, 0.9521, 0.9728], ["O", 0.5434, 0.6752, 0.0732], ["O", 0.9161, 0.3924, 0.4063], ["O", 0.8728, 0.2284, 0.6034], ["O", 0.1585, 0.3571, 0.4224], ["Ta", 0.4372, 0.7331, 0.5461], ["Ta", 0.1827, 0.1543, 0.8325], ["Ta", 0.6155, 0.9939, 0.7988], ["O", 0.1081, 0.0644, 0.9539], ["O", 0.5471, 0.4764, 0.19], ["Ta", 0.4995, 0.718, 0.928], ["O", 0.2918, 0.0848, 0.3463], ["O", 0.35, 0.1498, 0.9104], ["O", 0.0268, 0.1746, 0.7646], ["Ta", 0.8397, 0.0821, 0.193], ["Ta", 0.7779, 0.7503, 0.8161], ["Ta", 0.2311, 0.8846, 0.6591], ["O", 0.3516, 0.7947, 0.9582], ["O", 0.1219, 0.8225, 0.001], ["O", 0.6012, 0.1159, 0.9072], ["O", 0.2564, 0.1733, 0.6858], ["O", 0.0982, 0.6241, 0.5544], ["O", 0.372, 0.6426, 0.2121], ["O", 0.3761, 0.8047, 0.6823], ["O", 0.5198, 0.9999, 0.2926], ["O", 0.9554, 0.0023, 0.5649], ["O", 0.4843, 0.2545, 0.2949], ["Ta", 0.9015, 0.0834, 0.6899], ["Ta", 0.2352, 0.5426, 0.1892], ["O", 0.7244, 0.4667, 0.6021], ["O", 0.9305, 0.0262, 0.327], ["Ta", 0.438, 0.3494, 0.1609], ["O", 0.9372, 0.9705, 0.807], ["O", 0.3337, 0.416, 0.3107], ["O", 0.5839, 0.6716, 0.611], ["O", 0.953, 0.4584, 0.6473], ["O", 0.3203, 0.4492, 0.0883], ["O", 0.3321, 0.6052, 0.5675], ["O", 0.8645, 0.8107, 0.9477], ["O", 0.3095, 0.9936, 0.5535], ["O", 0.2119, 0.5693, 0.3746], ["O", 0.472, 0.4428, 0.5158], ["O", 0.4762, 0.6362, 0.4088], ["O", 0.2936, 0.2455, 0.1647], ["O", 0.1044, 0.1961, 0.2946], ["O", 0.9076, 0.2408, 0.2015], ["O", 0.4875, 0.101, 0.4751], ["O", 0.1376, 0.5474, 0.8193], ["Ta", 0.5381, 0.6265, 0.2519], ["Ta", 0.1561, 0.8546, 0.1785], ["O", 0.2005, 0.9866, 0.7693], ["O", 0.4988, 0.2361, 0.7125], ["O", 0.5179, 0.865, 0.4644], ["O", 0.7348, 0.9513, 0.2139], ["Ta", 0.2663, 0.2403, 0.3259], ["O", 0.714, 0.8659, 0.7331], ["Ta", 0.0304, 0.5944, 0.6939], ["Ta", 0.6057, 0.5415, 0.513], ["O", 0.2637, 0.4214, 0.6534], ["Ta", 0.3003, 0.4575, 0.4844], ["O", 0.1132, 0.8849, 0.3394], ["O", 0.1792, 0.6077, 0.0403], ["O", 0.1495, 0.7521, 0.7621], ["O", 0.4885, 0.0192, 0.703], ["Ta", 0.66, 0.9075, 0.3532], ["O", 0.7038, 0.0508, 0.4386], ["O", 0.3118, 0.9008, 0.2255], ["O", 0.3005, 0.8003, 0.441], ["Ta", 0.1358, 0.7157, 0.4138], ["O", 0.6217, 0.7663, 0.2723]]}, "notes_on_the_results": {"known_limit": "Against 12 measured cases on GaN and SiC, ten of this method's conduction edges were within about 0.8 eV, as often high as low. MgO's was about 3 eV too low, and that of an oxide of Al and Ti 1.5 eV too high. So a change in the barrier for electrons between insulators was no better than predicting none. "}, "run_times": ["r²SCAN and HSE06 on the channel's crystal in our DFT code (4 atoms): 11 s on 16 vCPUs (Intel Xeon).", "melt, quench and vibrations of the glass with PET-MAD, 6 runs (98 atoms): 900 to 1,981 s each on 4 vCPUs (AMD EPYC, Intel Xeon).", "r²SCAN relaxation of the glass in our DFT code, 6 runs (98 atoms): 135 to 507 s each on 16 vCPUs (AMD EPYC, Intel Xeon).", "levels of the glass in our DFT code, once with HSE06 and twice with dielectric-dependent PBE0, 6 runs (98 atoms): 205 to 414 s each on 16 vCPUs (AMD EPYC).", "melt and quench of the insulator on the channel with PET-MAD, 10 runs (282 atoms): 647 to 1,406 s each on 16 vCPUs (AMD EPYC, Intel Xeon).", "r²SCAN relaxation of the stack in our DFT code, 10 runs (372 atoms): 353 to 814 s each on 16 vCPUs (AMD EPYC, Intel Xeon)."]}